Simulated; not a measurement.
{"formula": "Rb4NaZn3F12", "space_group": "Im-3m", "property": "band gap", "method": {"name": "HSE06, without phonons or spin–orbit coupling", "program": "dft", "known_error": "In our tests HSE06 and r²SCAN disagreed on which magnets are half-metals, as on Co₂MnSi and Co₂FeSi, and we have no test of one spin's gap against measurement."}, "notes": ["HSE06 exaggerates a metal's splitting of the spins, and can make a half-metal of one that really has no such gap, or no moments.", "The calculation keeps the crystal's symmetry, so it could miss a gap that needs orbitals or charges to order, or atoms to pair.", "The remaining notes are on the crystal's structure and ground state.", "Without a U, r²SCAN can turn an insulating oxide or halide with moments into a metal.", "r²SCAN can give a metal moments that are too large, or that the real one lacks, and can choose the wrong order."], "caution": "The crystal's structure or ground state is in some doubt; see the notes after the results.", "values": {"band_gap_eV": 0.0, "gap_of_one_spin_eV": 7.78, "sizes_of_the_largest_moments_within_atomic_spheres_μB": {"Zn": 0.1}}, "structure": {"cell": {"a": 8.307}, "sites": [["Rb", "8c", 0.25, 0.25, 0.25], ["Na", "2a", 0, 0, 0], ["Zn", "6b", 0, 0.5, 0.5], ["F", "12d", 0.25, 0, 0.5], ["F", "12e", 0.2715, 0, 0]], "relaxed_in": "r²SCAN", "starting_structure": "a calculated one from the Alexandria database"}, "ground_state": {"method": "r²SCAN", "program": "dft", "energy_above_hull_meV_per_atom": 0, "band_gap_eV": 0.0, "magnetic_order": "ferromagnetic", "kind_of_order_is_decided_in_this_method": false}, "notes_on_the_results": {"notes": ["It is a half-metal in HSE06: the majority spin has a gap of 7.78 eV, with the Fermi level about 0.7 eV above the gap's lower edge.", "In r²SCAN it is a half-metal too.", "The remaining notes are on the crystal's structure and ground state.", "The ground state's Fermi level lies about 0.2 eV below a gap of about 5.8 eV, with 1 hole between them for every 20 atoms. A functional without exact exchange, or a high symmetry, can spread out a carrier that the real crystal traps."]}, "run_times": {"this_property": ["HSE06 single point with band energies (20 atoms, 4×4×4 k-mesh, bands at 3 k-points, spin-polarised): 40 s on 16 vCPUs (AMD EPYC)."]}}